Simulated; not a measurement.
{"material": "amorphous In₅₉Ga₂₂Al₁₉ oxide", "nominal_atomic_percent": {"Al": 7.6, "Ga": 8.8, "In": 23.6, "O": 60.0}, "how_its_cells_were_made": "The learned potential PET-MAD-S 1.6 cooled 6 melts of about 100 atoms (starting temperature 3500 to 4000 K) at 76 to 87 K/ps, with its pressure corrected to DFT's, to 45% of their starting temperature, and then to 300 K in a few ps. VASP, in r²SCAN+rVV10 without spin, then relaxed each glass's atoms and volume at 0 K. Springs kept the hot anions from pairing. So fast a quench leaves more disorder than a real glass has, and the composition may really crystallise or unmix.", "cell": "Number 5 of 6. One cell's values scatter about the glass's.", "atoms_in_the_cell": {"Al": 8, "Ga": 9, "In": 23, "O": 60}, "structure": {"method": "A learned potential's quench, last relaxed in r²SCAN+rVV10 by our DFT code.", "cubic_cell_side_angstrom": 10.801, "positions_angstrom": {"Al": [[6.93, 5.63, 3.88], [8.01, 3.5, 9.64], [6.06, 2.75, 7.38], [5.52, 1.78, 10.19], [1.24, 7.27, 0.28], [5.37, 7.01, 5.55], [7.62, 8.82, 4.29], [9.61, 4.79, 3.0]], "Ga": [[4.78, 6.67, 10.42], [9.91, 0.97, 10.52], [4.57, 8.2, 7.81], [10.11, 6.4, 8.69], [4.35, 9.64, 4.94], [6.88, 5.85, 8.26], [6.08, 1.08, 4.5], [9.49, 8.81, 0.01], [3.26, 0.71, 6.79]], "In": [[0.62, 5.23, 5.72], [4.0, 4.05, 4.98], [3.0, 6.95, 2.96], [7.79, 6.11, 0.74], [1.8, 8.09, 5.91], [2.43, 1.58, 10.0], [3.79, 1.24, 2.57], [0.11, 2.22, 7.82], [8.94, 0.31, 2.96], [10.16, 7.95, 3.33], [9.39, 8.48, 7.11], [0.55, 2.59, 2.69], [6.85, 9.63, 9.9], [1.25, 10.25, 2.05], [1.46, 9.46, 8.7], [6.39, 3.09, 2.06], [3.21, 4.25, 8.23], [8.91, 2.91, 5.46], [3.23, 4.41, 1.1], [0.61, 0.36, 5.27], [7.51, 0.35, 6.97], [0.07, 4.12, 10.67], [3.96, 9.32, 0.67]], "O": [[2.79, 0.34, 0.85], [4.61, 7.37, 1.28], [9.0, 8.13, 5.13], [7.34, 1.62, 3.09], [0.5, 6.05, 10.01], [3.49, 4.87, 3.12], [8.33, 4.58, 4.23], [7.73, 9.45, 8.03], [3.53, 5.38, 10.0], [9.76, 3.68, 1.65], [9.51, 2.52, 9.61], [1.71, 1.71, 6.48], [2.58, 4.96, 6.31], [0.57, 0.57, 9.44], [4.56, 2.61, 1.14], [6.93, 2.76, 0.01], [2.25, 8.53, 10.42], [4.49, 3.25, 6.88], [6.43, 1.43, 8.54], [10.16, 3.91, 6.78], [2.78, 8.03, 7.71], [5.47, 0.07, 0.03], [10.32, 8.37, 9.19], [1.86, 6.11, 1.41], [1.64, 3.05, 0.88], [7.13, 3.98, 8.14], [3.06, 0.08, 8.5], [6.63, 5.13, 2.2], [1.05, 7.03, 4.3], [10.48, 0.86, 1.48], [8.68, 10.47, 10.67], [7.87, 8.0, 0.01], [8.46, 6.65, 7.89], [8.34, 9.16, 2.72], [0.4, 9.56, 6.78], [5.67, 5.29, 5.05], [10.79, 9.92, 3.7], [0.06, 8.41, 1.18], [6.98, 2.22, 5.93], [9.49, 1.12, 6.74], [5.38, 6.5, 7.37], [0.26, 4.35, 3.87], [5.07, 8.38, 9.56], [0.19, 6.78, 7.06], [6.33, 5.78, 10.04], [1.42, 3.35, 9.03], [4.14, 2.59, 9.42], [5.42, 8.75, 6.25], [5.02, 10.54, 3.46], [6.63, 7.37, 4.24], [1.9, 1.19, 3.42], [4.97, 2.52, 3.85], [9.2, 6.35, 2.36], [10.03, 1.71, 4.16], [4.92, 0.55, 6.02], [2.8, 8.99, 2.48], [8.9, 4.98, 10.09], [7.37, 10.45, 4.96], [3.82, 7.61, 4.8], [2.65, 10.08, 5.54]]}}, "density": {"method": "The volume that VASP's r²SCAN+rVV10 gave after the learned potential's quench.", "known_error": "It was 4% from the measured density (root mean square) in 45 oxide glasses and dense films.", "g_per_cm3": 5.86}, "thermal_conductivity": {"method": "Calculated by the harmonic theory of Allen and Feldman, in r²SCAN+rVV10 without spin, by our plane-wave PAW DFT code. That relaxed the cell's atoms again at its volume, to 0.003 eV/Å, and found its force constants by perturbation theory, at 500 eV and Γ. They were interpolated to 4×4×4 wavevectors, with the long-ranged forces of the Born charges. A mode's diffusivity sums its couplings to the others by the heat flux, and we gave that sum's delta function a Gaussian's standard deviation of 1.1 meV, which is four spacings of the lower half of the modes. The modes have Bose–Einstein statistics, and the structure is frozen at every temperature. Anharmonicity, the long free paths of sound waves, any electrons' heat and a film's interfaces are left out.", "known_error": "It usually reads low, and it failed its check on films. For about 55 bulk oxide glasses at room temperature, it gave a median 0.8 of the measured value, and 0.65 to 1.1 for eight in ten. About a quarter of those were measured as diffusivities, which we multiplied by our own heat capacities. For 19 oxide and nitride films the median was 0.8 too, but that range was 0.5 to 1.6, and it predicted the changes between one laboratory's films no better than assuming none. In–Zn and In–Ga–Zn oxides read 0.45 to 0.75, and no oxide of Hf or Zr could be checked. Other temperatures are nearly unchecked, and the cold values can be much lower still, as Si₃N₄'s was at 100 K.", "at_300_k_w_per_m_k": 0.725, "along_x_y_and_z_at_300_k_w_per_m_k": [0.698, 0.729, 0.748], "by_temperature_w_per_m_k": {"100 K": 0.397, "150 K": 0.526, "200 K": 0.616, "250 K": 0.68, "300 K": 0.725, "400 K": 0.781, "500 K": 0.812, "600 K": 0.83}}, "dielectric_response": {"method": "Perturbation theory in r²SCAN+rVV10 by our DFT code, on a shifted 2×2×2 mesh, with the ions' part from the harmonic modes at Γ. One soft mode can dominate that part in a cell.", "known_error": "These weren't themselves checked against measurements. In 356 oxide cells both constants were a median 2% above those of a method in VASP, whose static constant erred by about 25% against measured oxides. That one was 1.6 to 1.8 times too high for five of nine films with much La or Zr, and only 0.4 to 0.6 of the four highest measured constants, those of Nb₂O₅, SrTa₂O₆, LaLuO₃ and a bismuth borate.", "electronic_dielectric_constant": 3.88, "static_dielectric_constant": 12.2, "mean_born_charges_e": {"Al": 2.8, "Ga": 2.88, "In": 3.22, "O": -2.04}}, "run_times": ["r²SCAN+rVV10 relaxation, perturbation theory with a field and Allen–Feldman sums in our DFT code (100 atoms): 553 s on 16 vCPUs (AMD EPYC)."]}